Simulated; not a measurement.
{"formula": "CaHfO3", "space_group": "R-3c", "property": "electric field gradients and quadrupole couplings", "method": {"name": "r²SCAN", "program": "dft", "known_error": "In our tests on 74 crystals, 83 quadrupole couplings of various elements lay typically 10% from the measured ones, and within 25% four times in five, though small ones can be far off."}, "notes": ["The gradients are for atoms at rest. Vzz is the tensor's principal value of largest size. A coupling is the size of eQVzz/h, for the isotope's tabulated quadrupole moment Q (Stone, IAEA, INDC(NDS)-0833, 2021).", "Spin–orbit coupling is left out, which can move the gradients at and beside Hf. In our tests it moved some heavy elements' by next to nothing, and Bi's in Bi₂Se₃ by over half.", "The remaining notes are on the crystal's structure and ground state.", "The gap in r²SCAN is typically 20 to 30% too narrow, by our tests."], "caution": "The crystal's structure or ground state is in some doubt; see the notes after the results.", "values": {"sites": {"Ca": {"Vzz_1e21_V_per_m2": 4.8, "asymmetry": 0.0, "isotope": "43Ca", "quadrupole_coupling_size_MHz": 4.73, "highest_NQR_line_MHz": 1.01}, "Hf": {"Vzz_1e21_V_per_m2": 7.03, "asymmetry": 0.0, "isotope": "177Hf", "quadrupole_coupling_size_MHz": 573, "highest_NQR_line_MHz": 123}, "O": {"Vzz_1e21_V_per_m2": 1.48, "asymmetry": 0.17, "Vzz_axis": "at 76° to its shortest bond (to Hf)", "isotope": "17O", "quadrupole_coupling_size_MHz": 0.913, "highest_NQR_line_MHz": 0.272}}}, "structure": {"cell": {"a": 5.673, "c": 13.911}, "sites": [["Ca", "6a", 0, 0, 0.25], ["Hf", "6b", 0, 0, 0], ["O", "18e", 0.4065, 0, 0.25]], "relaxed_in": "r²SCAN", "starting_structure": "a calculated one from the Open Quantum Materials Database"}, "ground_state": {"method": "r²SCAN", "program": "dft", "energy_above_hull_meV_per_atom": 32, "magnetic_order": "none"}, "notes_on_the_results": {"notes": ["By Löwdin's projections, O's p orbital along the axis of Vzz holds 1.67 electrons, and the two across it 1.68 each on average. These counts move charge from anions to cations, so they compare only between sites with like neighbours, and to about 0.03 electron. In our tests an imbalance of under 0.2 electron followed the gradient poorly.", "The remaining notes are on the crystal's structure and ground state.", "The crystal lies 32 meV per atom above another structure of this formula, one from the Materials Project in space group Pnma."]}, "run_times": {"this_property": ["r²SCAN single point with electric field gradients (10 atoms, 7×7×7 k-mesh): 6 s on 4 vCPUs (AMD EPYC).", "r²SCAN single point (10 atoms, 7×7×7 k-mesh): 10 s on 4 vCPUs (AMD EPYC).", "Together these used 64 vCPU-seconds."]}}